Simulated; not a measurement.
{"material": "amorphous SiO₂/largely crystalline HfO₂ with an oxide layer of Eu, at 3.6×10¹⁴ cations/cm²", "family": "thinner and thicker dipole layers between amorphous silica and largely crystalline hafnia", "design": {"dopant": "Eu", "codopant": null, "share": 50, "cations": 4}, "added_cations_1e14_per_cm2": {"Eu": 3.63}, "method": "Learned potentials made this structure. NEP89 quenched the two films, and PET-MAD relaxed them, and then, with every mass set to 25 u, melted the middle of the stack at 5000 K, held it at 3200 K for 4.5 ps, cooled it to 1400 K in 9 ps and then to 100 K, and relaxed it. r²SCAN in VASP at 420 eV (PAW, Γ point, dipole correction) then relaxed it for up to 12 steps, towards 0.12 eV/Å. Atoms tagged 0 stayed where the potentials put them, and those tagged 2 moved as one body. A threshold shift is the vacuum step of a blank, which is the same stack with a layer of HfO₂, less this stack's. The learned potential is poor for open 4f shells, so it melted Y in place of Eu, and only the DFT relaxation tells the two apart. There Eu is trivalent, with its 4f electrons held in the core, so their levels are left out of the gap. Our DFT code has no PAW file of Eu, Gd or Yb with 4f in the core, so VASP calculated these cells. The undoped ones are our DFT code's. The blank's layer has as many cations as this one. What HSE06 adds to the blank is taken from a blank with eight. No cell was tested for whether bonds still join the silica to the hafnia.", "check_against_measurements": "At this dose the method failed its check. With La, Al and Y, mean shifts from the blank were 0.165 V off, where predicting no shift gives 0.166, though the three came out in the measured order. From the stack with no layer, which wasn't the check's zero, they were 0.05 V off. The measured values were interpolated or scaled from other doses, and the other elements and quantities are unchecked at this one. No measured shift was compared for Eu.", "limits": "There is no silicon channel, gate metal or fixed charge, and the layer was put at the interface by hand. The potentials have no explicit long-range electrostatics. PET-MAD's energies favour large dipoles more than r²SCAN's do, so it probably exaggerates differences between layers. The slab's free faces can set its gap. The melt's height is fixed by an assumed volume for each oxide, which the added thickness mostly repeats.", "note": "This is one small glass. Its step scatters from glass to glass by 0.6 to 1.2 V, depending on the layer, so only the mean of many is a prediction. A state's shares are of its weight inside VASP's PAW spheres, and another division would give other shares.", "zero_of_the_shifts": "The blank only adds HfO₂ to HfO₂, which should shift nothing, yet its vacuum step lies 0.21 ± 0.05 V from that of the stack with no layer, for an unknown cause. So the zero of these shifts is unsure by about that much, and those from the blank were mostly more negative than the measured ones.", "threshold_shift_of_all_cells_V": {"mean": -0.26, "standard_error": 0.078, "cells": 127, "mean_from_the_stack_with_no_layer": -0.049}, "r2SCAN": {"vacuum_step_hafnia_less_silica_eV": -1.962, "slab_gap_eV": 4.08, "highest_filled_state_shares": {"O": 0.9, "Si": 0.0, "Hf": 0.0, "Eu": 0.09}, "lowest_empty_state_shares": {"O": 0.16, "Si": 0.01, "Hf": 0.8, "Eu": 0.03}, "threshold_shift_V": 0.256, "largest_force_left_eV_per_angstrom": 0.518, "dopants": {"Eu": {"effective_coordination_number": 4.34, "oxygen_bond_angstrom": 2.248, "share_of_its_oxygens_on_Si": 0.5, "share_of_its_oxygens_on_Hf": 0.56}}, "Si_O_Si_bridges": 43, "oxygens_on_one_Si": 10, "O_O_bonds": 0}, "structure_from_the_learned_potentials": {"cell_angstrom": [10.5, 10.5, 28.0], "elements": "O O O O O Si Si O Si Si Si Si O O O O O O Si O O O Si O Si Si O Si Si O O O O O O Si O O O O Si O O O O Si Si Si O O O Si Si Si O O O O O O O Si O O O Si O O Si Si O O Hf Hf O Hf Hf O Hf O O O O O Hf O O O O Hf O O Hf Hf Hf Hf Hf O Hf O O Hf Hf O O O O O O O O Hf O O Hf O Hf O O O O O Hf O O Hf O O O O O Hf O O O O Hf O Hf O O O Hf O O Eu O O Eu O Eu O O Eu", "tags": "1110001010101101001111000100110001011100111010110101001111011100011100002121211222111211111221211111222121112222222222212111111221222111211212221111111111", "positions_angstrom": [[7.266, 0.705, 9.548], [1.591, 5.866, 10.894], [7.559, 3.121, 10.563], [3.056, 2.138, 5.258], [9.836, 2.84, 7.551], [6.588, 8.017, 8.508], [9.475, 8.414, 11.366], [6.633, 6.939, 7.304], [2.823, 8.251, 9.269], [5.746, 5.693, 6.816], [0.204, 5.586, 14.674], [9.728, 3.36, 5.997], [9.271, 9.648, 10.365], [2.365, 2.539, 14.535], [7.892, 8.933, 8.353], [9.412, 1.309, 11.976], [4.562, 0.267, 6.426], [6.863, 2.815, 7.491], [6.977, 6.944, 11.446], [1.258, 2.418, 12.151], [9.504, 1.98, 17.933], [6.632, 7.25, 9.905], [1.737, 2.535, 6.092], [1.404, 1.349, 7.168], [3.181, 6.99, 6.671], [0.596, 6.569, 9.804], [0.522, 5.616, 8.5], [4.098, 9.515, 7.292], [8.19, 3.987, 11.749], [5.54, 7.07, 12.166], [2.936, 9.624, 8.444], [5.341, 8.984, 8.181], [10.031, 4.957, 6.122], [9.794, 3.854, 11.389], [1.696, 6.51, 6.27], [10.403, 2.303, 11.222], [3.762, 8.257, 10.558], [4.369, 9.392, 12.873], [3.284, 7.019, 8.306], [5.412, 4.876, 8.177], [1.931, 2.186, 16.036], [0.36, 1.854, 9.715], [7.624, 5.503, 11.708], [1.871, 3.975, 6.861], [2.483, 4.601, 12.989], [6.883, 3.196, 5.896], [1.988, 6.027, 12.431], [1.559, 3.339, 13.406], [3.531, 8.483, 6.17], [7.806, 3.392, 13.221], [0.426, 2.668, 5.136], [4.236, 8.021, 12.067], [5.512, 3.273, 8.291], [0.095, 1.511, 8.124], [1.257, 8.025, 9.528], [8.002, 8.066, 12.081], [9.718, 7.004, 10.522], [0.081, 8.829, 12.428], [6.562, 4.777, 5.767], [6.267, 1.215, 11.945], [6.997, 5.887, 16.215], [8.456, 10.22, 9.105], [9.449, 0.382, 8.026], [4.343, 6.039, 6.091], [8.344, 2.953, 5.289], [6.571, 1.826, 10.515], [5.336, 2.55, 9.723], [0.711, 6.457, 13.386], [0.892, 5.282, 6.962], [4.426, 1.811, 6.049], [4.299, 2.592, 7.472], [5.72, 2.302, 5.201], [7.427, 1.698, 22.434], [0.417, 2.95, 18.783], [2.174, 0.555, 22.853], [0.298, 7.998, 18.763], [3.926, 1.705, 22.433], [8.526, 1.68, 15.252], [7.622, 7.605, 15.382], [2.171, 5.808, 22.861], [0.424, 2.958, 20.855], [9.174, 8.248, 22.802], [5.678, 9.263, 19.195], [2.03, 6.843, 18.644], [3.68, 2.621, 18.703], [5.679, 0.554, 22.856], [9.233, 6.843, 18.398], [9.179, 5.999, 14.926], [2.163, 4.218, 19.172], [5.821, 0.018, 17.522], [7.544, 0.727, 18.042], [0.422, 5.484, 21.046], [3.922, 6.958, 22.431], [2.178, 10.232, 17.269], [9.175, 9.616, 21.324], [5.68, 5.153, 17.54], [7.606, 7.898, 18.82], [3.253, 1.505, 16.746], [7.57, 2.647, 18.725], [3.968, 4.005, 17.225], [9.172, 5.806, 22.864], [0.424, 1.701, 22.434], [5.676, 9.619, 21.328], [5.844, 7.984, 14.768], [5.674, 5.81, 22.86], [2.256, 9.305, 19.115], [9.012, 9.1, 14.914], [4.043, 6.486, 17.148], [7.427, 0.233, 21.036], [5.674, 2.997, 22.808], [9.175, 2.993, 22.816], [2.173, 9.622, 21.325], [2.171, 8.249, 22.797], [0.423, 8.21, 20.844], [7.425, 6.955, 22.433], [0.423, 0.236, 21.038], [9.174, 4.365, 21.341], [7.434, 2.956, 20.855], [5.67, 8.251, 22.803], [4.077, 9.274, 17.18], [3.925, 8.21, 20.845], [0.244, 4.002, 14.238], [2.386, 5.347, 17.36], [5.88, 6.763, 18.815], [1.922, 1.521, 18.821], [4.485, 9.399, 14.837], [3.036, 7.179, 12.8], [7.429, 8.205, 20.846], [3.923, 5.483, 21.048], [5.765, 4.062, 19.254], [3.928, 0.236, 21.04], [5.674, 4.371, 21.338], [2.176, 2.996, 22.808], [9.15, 4.005, 19.268], [7.331, 8.784, 17.024], [0.856, 0.974, 16.147], [0.422, 6.957, 22.43], [1.187, 6.068, 15.861], [4.032, 7.897, 18.708], [9.173, 0.55, 22.854], [9.19, 9.302, 19.223], [7.426, 5.482, 21.047], [2.171, 4.369, 21.337], [3.926, 2.958, 20.851], [0.472, 9.071, 17.061], [0.615, 8.642, 14.439], [5.699, 0.272, 15.503], [5.286, 1.532, 18.671], [8.21, 3.821, 15.294], [2.48, 9.462, 15.245], [7.867, 0.962, 13.333], [1.309, 3.48, 16.854], [6.962, 3.496, 17.056], [9.187, 0.174, 16.693]]}, "structure_after_r2SCAN": {"cell_angstrom": [10.5, 10.5, 28.0], "elements": "O O O O O Si Si O Si Si Si Si O O O O O O Si O O O Si O Si Si O Si Si O O O O O O Si O O O O Si O O O O Si Si Si O O O Si Si Si O O O O O O O Si O O O Si O O Si Si O O Hf Hf O Hf Hf O Hf O O O O O Hf O O O O Hf O O Hf Hf Hf Hf Hf O Hf O O Hf Hf O O O O O O O O Hf O O Hf O Hf O O O O O Hf O O Hf O O O O O Hf O O O O Hf O Hf O O O Hf O O Eu O O Eu O Eu O O Eu", "tags": "1110001010101101001111000100110001011100111010110101001111011100011100002121211222111211111221211111222121112222222222212111111221222111211212221111111111", "positions_angstrom": [[7.324, 0.71, 9.585], [1.548, 5.69, 10.973], [7.602, 3.106, 10.684], [3.056, 2.138, 5.258], [9.836, 2.84, 7.551], [6.588, 8.017, 8.508], [9.48, 8.323, 11.317], [6.633, 6.939, 7.304], [2.866, 8.251, 9.304], [5.746, 5.693, 6.816], [0.402, 5.172, 14.83], [9.728, 3.36, 5.997], [9.299, 9.591, 10.353], [2.492, 2.092, 14.53], [7.892, 8.933, 8.353], [9.464, 1.209, 11.929], [4.562, 0.267, 6.426], [6.863, 2.815, 7.491], [7.007, 6.846, 11.425], [1.361, 2.188, 12.137], [9.652, 1.506, 17.749], [6.66, 7.227, 9.896], [1.737, 2.535, 6.092], [1.404, 1.349, 7.168], [3.181, 6.99, 6.671], [0.64, 6.474, 9.86], [0.522, 5.616, 8.5], [4.098, 9.515, 7.292], [8.297, 3.927, 11.874], [5.543, 6.852, 12.098], [2.936, 9.624, 8.444], [5.341, 8.984, 8.181], [10.031, 4.957, 6.122], [9.895, 3.761, 11.46], [1.696, 6.51, 6.27], [10.481, 2.216, 11.235], [3.805, 8.284, 10.612], [4.551, 9.074, 13.083], [3.284, 7.019, 8.306], [5.412, 4.876, 8.177], [2.06, 1.508, 15.982], [0.4, 1.841, 9.7], [7.758, 5.471, 11.748], [1.871, 3.975, 6.861], [2.596, 4.334, 13.019], [6.883, 3.196, 5.896], [2.046, 5.763, 12.492], [1.736, 3.01, 13.438], [3.531, 8.483, 6.17], [7.971, 3.349, 13.342], [0.426, 2.668, 5.136], [4.278, 7.855, 12.087], [5.512, 3.273, 8.291], [0.095, 1.511, 8.124], [1.336, 7.935, 9.676], [7.967, 8.074, 12.017], [9.725, 6.92, 10.505], [0.053, 8.692, 12.427], [6.562, 4.777, 5.767], [6.327, 1.137, 11.964], [7.176, 5.279, 16.446], [8.478, 10.208, 9.106], [9.449, 0.382, 8.026], [4.343, 6.039, 6.091], [8.344, 2.953, 5.289], [6.616, 1.827, 10.557], [5.403, 2.555, 9.734], [0.853, 6.15, 13.586], [0.892, 5.282, 6.962], [4.426, 1.811, 6.049], [4.299, 2.592, 7.472], [5.72, 2.302, 5.201], [7.633, 0.782, 22.557], [0.61, 2.162, 18.844], [2.38, -0.362, 22.976], [0.504, 7.272, 18.855], [4.132, 0.789, 22.556], [8.599, 0.95, 15.079], [7.823, 6.932, 15.534], [2.377, 4.892, 22.984], [0.63, 2.042, 20.978], [9.38, 7.332, 22.926], [5.91, 8.386, 19.356], [2.206, 6.055, 18.782], [3.836, 1.846, 18.76], [5.885, -0.362, 22.98], [9.496, 6.064, 18.437], [9.372, 5.456, 15.144], [2.297, 3.386, 19.273], [6.085, -0.834, 17.757], [7.731, 0.106, 18.269], [0.628, 4.567, 21.17], [4.128, 6.042, 22.554], [2.408, 9.527, 17.382], [9.381, 8.7, 21.447], [5.862, 4.406, 17.661], [7.827, 7.009, 18.936], [3.35, 0.826, 16.733], [7.781, 2.013, 18.81], [4.148, 3.268, 17.361], [9.378, 4.89, 22.987], [0.629, 0.785, 22.557], [5.882, 8.703, 21.451], [6.074, 7.307, 14.822], [5.88, 4.894, 22.983], [2.501, 8.504, 19.229], [9.205, 8.381, 15.04], [4.23, 5.736, 17.299], [7.633, -0.683, 21.159], [5.88, 2.08, 22.931], [9.381, 2.077, 22.939], [2.379, 8.706, 21.448], [2.377, 7.333, 22.92], [0.629, 7.293, 20.967], [7.631, 6.039, 22.556], [0.629, -0.68, 21.161], [9.38, 3.449, 21.464], [7.64, 2.04, 20.978], [5.876, 7.334, 22.926], [4.304, 8.513, 17.334], [4.131, 7.294, 20.968], [0.43, 3.615, 14.298], [2.559, 4.604, 17.479], [6.074, 5.915, 18.995], [2.039, 0.712, 18.823], [4.743, 8.721, 15.012], [3.054, 6.986, 12.758], [7.635, 7.289, 20.97], [4.129, 4.566, 21.171], [5.964, 3.174, 19.349], [4.134, -0.68, 21.164], [5.88, 3.454, 21.462], [2.382, 2.079, 22.931], [9.381, 3.207, 19.423], [7.555, 8.058, 17.216], [1.018, 0.251, 15.951], [0.628, 6.041, 22.553], [1.418, 5.434, 16.035], [4.209, 7.113, 18.835], [9.379, -0.367, 22.977], [9.359, 8.435, 19.391], [7.632, 4.566, 21.17], [2.377, 3.452, 21.46], [4.132, 2.042, 20.974], [0.676, 8.5, 17.249], [0.816, 8.485, 14.407], [5.952, -0.478, 15.772], [5.206, 0.55, 18.775], [8.504, 3.149, 15.392], [2.755, 8.786, 15.422], [7.976, 0.258, 13.086], [1.482, 2.749, 16.92], [7.126, 2.807, 17.134], [9.285, -0.456, 16.696]]}, "run_times": ["melt and quench of 2 cells with the learned potential PET-MAD, 64 runs (154 atoms): 1,886 to 5,614 s each on 4 vCPUs (AMD EPYC, Intel Xeon).", "r²SCAN relaxation in VASP, 127 runs (154 atoms): 874 to 3,984 s each on 16 vCPUs (AMD EPYC, Intel Xeon).", "HSE06 single point in VASP, 4 runs (154 atoms): 1,485 to 1,872 s each on 16 vCPUs (AMD EPYC, Intel Xeon)."]}